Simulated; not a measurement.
{"step": "HCO* → CH* + O*", "face": "IrAl(110)", "about": "Part of a network of reactions for the thermal atomic layer deposition of IrAl on itself. The slab was cut from the crystal at rev-vdW-DF2's lattice (a = 3.006 Å), and is 6.5 Å thick, with its lowest 50% of atoms held and Al and Ir outermost. In rev-vdW-DF2 it had the lowest surface energy, by only 1 to 3%, of 8 endings of 5 low-index faces that aren't polar, each in its smallest cell, at chemical potentials midway between those of the film's equilibria with its two neighbouring solids. In rev-vdW-DF2's tests of this slab with Cl, CO and an adatom, a finer k-mesh than the energies' moved an energy of adsorption by up to 0.04 eV (2.2%), a wider cell (where the site was the same) by 0.02 eV (1.0%), and more held layers by 0.08 eV (4.1%), where the percentages are of those energies' mean size.", "method": "Plane-wave PAW DFT in our DFT code. rev-vdW-DF2 made the structures and vibrations, from starts that learned potentials proposed, and r²SCAN+rVV10, optB88-vdW and RPBE are single points on those structures. optB88-vdW is close kin to rev-vdW-DF2, so their agreement shows little, and RPBE has no dispersion, so it binds large fragments too weakly. A star marks what is adsorbed. Each fragment is alone in its cell on a clean face, where a film that grows is crowded and rough. Energies are electronic, with no zero-point energy unless they say so. The slab is Al32Ir32, with its lowest 32 atoms held, in a cell of 1.02 nm² by 22.5 Å, with a dipole correction. Its k-mesh is 2×2 shifted for structures and 3×3 for energies, which are extrapolated from a Gaussian smearing of 0.2 eV. Each energy had a search for lower electronic states. rev-vdW-DF2's also tested for a magnet, and the other methods have spin only where it found one. Wavenumbers are with the slab held still, so by the reduced mass the stretch of a bond to one of its atoms is too low, by up to about half where that atom is much the lighter. Reactants and products are each at their lowest found, and apart, from runs that aren't among those timed here. Atoms count as bonded within 1.22 times the sum of their covalent radii plus 0.1 Å, and hollows of different stacking aren't told apart.", "search": "The learned potential PET-MAD began 18 scans and 40 guesses with the bonds half made, and refined the lowest, which it also tried at 24 other places. Another learned potential climbed from 32 copies of the lowest tops. DFT tried 2 of the lowest paths, and a lower one may exist. Moves between sites and conformers are taken to be faster than the step. One calculator jumped between all these structures, which is the likely cause of any warning on its trajectory's energy.", "known_errors": ["Against 15 barriers of small molecules on Ru, Rh, Ir and NiAl, derived from measurements (three are those of functionals that match molecular beams, one of them RPBE), the mean absolute error was 0.41 eV (46% of the mean size) in rev-vdW-DF2, 0.50 (55%) in r²SCAN+rVV10, 0.35 (39%) in optB88-vdW and 0.16 (18%) in RPBE. On average rev-vdW-DF2 put the 7 from the gas 0.56 eV (77%) too low, the 5 splittings on the surface 0.29 eV (31%) too low and the 3 recombinations 0.28 eV (22%) too high. In rev-vdW-DF2, 29 differences between them of over 0.2 eV (0.87 on average) were 58% off, and 86% had the right sign. So rev-vdW-DF2 missed our pass mark (0.2 eV and 25%, with differences under 50% off and 85% right in sign). RPBE met it. Trends between faces are barely tested. No measured case had a halogen, a precursor or a large ligand, or was on Mo or a silicide.", "A random 162 steps were searched again on PET-MAD alone, about three times as hard and from another seed. In rev-vdW-DF2 its top was over 0.1 eV lower (about 14% of a typical barrier) in 24, and that much higher in 11. Only 10 of the lower ones were converged saddles that lead to the products, and those were at most 0.5 eV lower.", "As a test of the program alone, VASP made r²SCAN+rVV10 single points on the same structures for 1099 steps of smaller fragments without spin. Its barriers differed from our DFT code's by a mean 0.004 eV (0.6% of their mean size), and by at most 0.03."], "outcome": "The top is a saddle that was converged on DFT's forces, with a negative curvature along its mode. DFT relaxations from its two sides gave the structures before and after it. Those could stop at 0.05 eV/Å, so either may be a shelf and no true minimum.", "top_above_the_reactants_eV": {"rev-vdW-DF2": 1.07, "r²SCAN+rVV10": 1.1, "optB88-vdW": 1.12, "RPBE": 1.28, "range": "0.21 eV, 18% of their mean size (0.05 eV without RPBE)"}, "reaction_energy_eV": {"rev-vdW-DF2": 0.03, "r²SCAN+rVV10": -0.04, "optB88-vdW": 0.04, "RPBE": 0.22, "range": "0.26 eV, of values near zero (0.08 eV without RPBE)", "signs": "differ"}, "rates": {"about": "By transition-state theory, at kT/h over the highest in free energy of the top and the two sides, with no tunnelling, diffusion or count of equivalent paths. Where two fragments meet, a constant is per site, and is to be multiplied by both coverages. The adsorbate's atoms vibrate harmonically on a rigid slab, with imaginary modes and those under 50 cm⁻¹ raised to that, which understates the entropy of what is loosely bound.", "°C": [200, 300, 400], "forward": {"rev-vdW-DF2_zero_point_change_to_the_top_eV": -0.07, "rev-vdW-DF2_prefactor_over_the_top_at_300_°C_per_s": "4.1e+12", "log10_rate_constant_per_s": {"rev-vdW-DF2": [1.9, 3.8, 5.2], "r²SCAN+rVV10": [1.6, 3.6, 4.9], "optB88-vdW": [1.4, 3.4, 4.8], "RPBE": [-0.3, 2.0, 3.6], "range": [2.2, 1.8, 1.6], "range_without_RPBE": [0.5, 0.4, 0.4]}}, "backward": {"rev-vdW-DF2_zero_point_change_to_the_top_eV": 0.0, "rev-vdW-DF2_prefactor_over_the_top_at_300_°C_per_s": "2.9e+12", "log10_rate_constant_per_s": {"rev-vdW-DF2": [1.4, 3.3, 4.7], "r²SCAN+rVV10": [0.2, 2.4, 3.9], "optB88-vdW": [0.9, 2.9, 4.4], "RPBE": [1.1, 3.1, 4.5], "range": [1.2, 0.9, 0.8], "range_without_RPBE": [1.2, 0.9, 0.8]}}}, "in_rev-vdW-DF2": {"apart": {"HCO*": "C to 1 Al and 1 Ir; O to 1 Al", "CH*": "C to 2 Ir", "O*": "O to 2 Al and 1 Ir"}, "along_the_path": {"before": {"eV_against_the_top_on_the_structures_mesh": -1.16, "parting_C1–O3_Å": 1.28, "bonded": "C to 1 Al and 1 Ir; O to 1 Al"}, "top": {"eV_against_the_top_on_the_structures_mesh": 0.0, "parting_C1–O3_Å": 1.81, "bonded": "C to 2 Ir; O to 2 Al and 1 Ir"}, "after": {"eV_against_the_top_on_the_structures_mesh": -0.96, "parting_C1–O3_Å": 2.84, "bonded": "C to 1 Al and 2 Ir; O to 2 Al and 1 Ir"}}, "at_the_top": {"bonds_to_the_slab_Å": {"C1–Ir(s)": [1.97, 2.04], "O3–Al(s)": [1.84, 2.19], "O3–Ir(s)": [2.2]}, "own_bonds_Å": {"C1–H2": 1.09}, "bader_charge_e": -1.33, "bader_charges_e": {"C1": -0.24, "H2": 0.12, "O3": -1.21}, "work_function_eV": {"clean": 5.22, "with_it": 4.98}, "d_band_centre_of_the_bonded_atoms_when_clean_eV": -1.69, "largest_move_of_a_slab_atom_Å": 0.23, "wavenumbers_cm-1": "472i 224 369 421 475 616 761 966 3054", "structure_Å": "C1 0.00 0.00 1.26; H2 -0.26 0.02 2.32; O3 0.54 -1.73 1.18; Ir(s) -1.04 -1.02 -0.17; Ir(s) 0.74 1.20 -0.12; Al(s) 1.88 -1.26 0.01; Al(s) 0.01 -3.55 0.09"}}, "run_times": ["a search for a fragment's poses with the learned potential PET-MAD (67 atoms): 96 s on 16 vCPUs (Intel Xeon).", "a search for a step's saddles with the learned potential PET-MAD (67 atoms): 206 s on 16 vCPUs (AMD EPYC).", "rev-vdW-DF2 search for a saddle and its ends in our DFT code, with the learned potential PET-MAD choosing the steps (67 atoms): 1,730 s on 16 vCPUs (Intel Xeon).", "rev-vdW-DF2 relaxation of a slab in our DFT code (64 atoms): 18 s on 16 vCPUs (AMD EPYC).", "rev-vdW-DF2 single point on a slab in our DFT code, with a search for lower electronic states, 3 runs (64 to 67 atoms): 18 to 269 s each on 16 vCPUs (AMD EPYC, Intel Xeon).", "r²SCAN+rVV10 single point on a slab in our DFT code, with a search for lower electronic states, 2 runs (64 to 67 atoms): 67 to 79 s each on 16 vCPUs (AMD EPYC).", "optB88-vdW single point on a slab in our DFT code, with a search for lower electronic states, 2 runs (64 to 67 atoms): 24 to 43 s each on 16 vCPUs (AMD EPYC).", "RPBE single point on a slab in our DFT code, with a search for lower electronic states, 2 runs (64 to 67 atoms): 18 to 111 s each on 16 vCPUs (AMD EPYC, Intel Xeon).", "searches for saddles and their ends with a learned potential, and not DFT (67 atoms): 4 s on one shared H100.", "rev-vdW-DF2 force constants of an adsorbate by finite differences in our DFT code (67 atoms): 144 s on 16 vCPUs (AMD EPYC)."]}